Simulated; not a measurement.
{"formula": "LaBr2F", "space_group": "P6_3/mmc", "property": "orbital make-up of the electronic states", "method": {"name": "r²SCAN+rVV10, with Löwdin's projections of the states", "program": "our DFT code", "known_error": "In our tests on 61 crystals, our DFT code and VASP agreed within 0.05 eV on a centre and 1 point on a share nine times in ten, but another choice of orbitals often changes a share by 10 to 60% of itself, and typically moves a centre by 0.1 eV, or by 0.3 for an early metal's d and 0.7 for a metal's p."}, "notes": ["Our DFT code projects the states on free atoms' orbitals, made orthogonal by Löwdin's method, and our own script averages over energy, so counts and shares are approximate.", "A shell's centre is the mean energy of the middle 80% of its filled states, over all its element's atoms, and its marks are the means around their 10% and 90% points. Its count includes its share of the bonds, so a formally empty shell has one too.", "What a shell has below the lowest energy that is counted, as in the 2s bands of N, O and F, is left out, so its count can be short.", "Energies are from the valence-band top, and states are counted down to −12 eV. A shell may have gaps between its marks, so its centre is a mean and needn't be a level. Weight in a distant band can pull a mark far out, and the centre too.", "The shares of the highest filled and the lowest empty state are means over any states that are degenerate with them. Those within 0.3 eV can differ, since a flatter band nearby can outweigh that state.", "The rest of the states lies in shells that aren't named, such as most elements' outer s, or in no orbital, as between the atoms. Most metals' empty p shells aren't projected on, so their neighbours' counts and shares take in part of that weight.", "The d shell of La is wide enough to take in part of the neighbours' states, so its weight in the filled states can be too high.", "The f shell of La is empty in the free atom, so its count is mixed in from other states, and its weight in the filled states depends much on the projection.", "r²SCAN puts the empty f levels of La too low, so their share of the lowest empty states can be too high.", "These states are calculated without spin–orbit coupling, which would split Br 4p.", "The remaining notes are on the crystal's structure and ground state.", "The gap of a halide in r²SCAN+rVV10 is typically 25 to 35% too narrow, by our tests."], "values": {"filled_shells": {"La 5d": {"electrons_per_atom": 1.2, "centre_eV": -2.51, "lower_mark_eV": -4.9, "upper_mark_eV": -0.8}, "La 4f": {"electrons_per_atom": 0.2, "centre_eV": -2.0, "lower_mark_eV": -4.8, "upper_mark_eV": -0.6}, "Br 4p": {"electrons_per_atom": 5.3, "centre_eV": -1.12, "lower_mark_eV": -1.9, "upper_mark_eV": -0.5}, "F 2p": {"electrons_per_atom": 5.4, "centre_eV": -4.48, "lower_mark_eV": -5.0, "upper_mark_eV": -3.2}}, "shares_within_0.3_eV_of_the_valence_band_top_percent": {"Br 4p": 92, "F 2p": 4, "La 4f": 1, "La 5d": 1, "the rest": 1}, "shares_within_0.3_eV_of_the_conduction_band_bottom_percent": {"La 4f": 95, "La 5d": 3, "Br 4p": 1, "the rest": 1}, "shares_of_the_highest_filled_state_percent": {"Br 4p": 94, "F 2p": 3, "La 4f": 2, "the rest": 1}, "shares_of_the_lowest_empty_state_percent": {"La 4f": 43, "La 5d": 41, "Br 4p": 6, "the rest": 10}}, "structure": {"cell": {"a": 4.202, "c": 13.969}, "sites": [["La", "2b", 0, 0, 0.25], ["Br", "4f", "1/3", "2/3", 0.6094], ["F", "2c", "1/3", "2/3", 0.25]], "relaxed_in": "r²SCAN+rVV10", "starting_structure": "a calculated one, made by putting other elements into a structure from the Materials Project or the Crystallography Open Database and relaxing it with the learned potential PET-OMat"}, "ground_state": {"method": "r²SCAN+rVV10", "program": "our DFT code", "energy_above_hull_meV_per_atom": 3, "magnetic_order": "none"}, "run_times": {"this_property": ["Our DFT code, r²SCAN+rVV10 single point with density of states (8 atoms, 147 k-points, 900-point k-mesh for the density of states): 17 s on 16 vCPUs (Intel Xeon)."]}}